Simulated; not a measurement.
{"fragment": "Ni(Me-amd)2", "formula": "NiC8H18N4", "abbreviations": {"Me-amd": "N,N'-dimethylacetamidinate, C4H9N2"}, "face": "Ni₂Al₃(10-11)", "about": "Part of a network of reactions for the thermal atomic layer deposition of Ni2Al3 on itself. The slab was cut from the crystal at rev-vdW-DF2's lattice (a = 4.023, c = 4.895 Å), and is 8.5 Å thick, with its lowest 56% of atoms held and Al outermost. In rev-vdW-DF2 it had the lowest surface energy of 27 endings of 9 low-index faces that aren't polar, each in its smallest cell, at chemical potentials midway between those of the film's equilibria with its two neighbouring solids. In rev-vdW-DF2's tests of this slab with Cl, CO and an adatom, a finer k-mesh than the energies' moved an energy of adsorption by up to 0.01 eV (0.9%), a wider cell (where the site was the same) by 0.01 eV (0.9%), and more held layers by 0.04 eV (2.9%), where the percentages are of those energies' mean size.", "method": "Plane-wave PAW DFT. rev-vdW-DF2 made the structures and vibrations, from starts that learned potentials proposed, and r²SCAN+rVV10, optB88-vdW and RPBE are single points on those structures. optB88-vdW is close kin to rev-vdW-DF2, so their agreement shows little, and RPBE has no dispersion, so it binds large fragments too weakly. A star marks what is adsorbed. Each fragment is alone in its cell on a clean face, where a film that grows is crowded and rough. Energies are electronic, with no zero-point energy unless they say so. The slab is Al96Ni48, with its lowest 80 atoms held, in a cell of 1.93 nm² by 27.5 Å, with a dipole correction. Its k-mesh is 2×2 shifted for structures and 3×3 for energies, which are extrapolated from a Gaussian smearing of 0.2 eV. Each energy had a search for lower electronic states. rev-vdW-DF2's also tested for a magnet, and the other methods have spin only where it found one. Free molecules and solids were relaxed in rev-vdW-DF2 too, in cells and meshes of their own, and each method has one cutoff for them and the slab. Atoms count as bonded within 1.22 times the sum of their covalent radii plus 0.1 Å, and hollows of different stacking aren't told apart. Wavenumbers are with the slab held still, so by the reduced mass the stretch of a bond to one of its atoms is too low, by up to about half where that atom is much the lighter.", "search": "The learned potential PET-MAD relaxed 112 starts, which were made by bringing the free molecule down onto the face, and as that could put its centre on the slab, 48 more that were docked. It then tried 96 changes to the lowest. Another learned potential relaxed 144 more starts. DFT relaxed 4 of the proposed structures.", "known_errors": ["Against 9 binding energies of H, O and small molecules on Ru, Rh and Ir, derived from measurements, the mean absolute error was 0.33 eV (29% of the mean size) in rev-vdW-DF2, 0.49 (43%) in r²SCAN+rVV10, 0.33 (29%) in optB88-vdW and 0.29 (25%) in RPBE. In rev-vdW-DF2, all of them were too strong. RPBE's error is mostly that of NH₃ and two alkanes, which it binds too weakly or not at all. In rev-vdW-DF2, 7 differences between them of over 0.2 eV (0.61 on average) were 25% off, and 100% had the right sign. So rev-vdW-DF2 missed our pass mark (0.2 eV and 25%, with differences under 50% off and 85% right in sign). Trends between faces are barely tested. No measured case had a halogen, a precursor or a large ligand, or was on Mo or a compound.", "In all 26 whole reactions that were checked against tabulated enthalpies (of metal halides, carbonyls and RuO₄), all four methods put the way from the gaseous precursor to the film too far uphill, by a mean 1.6 to 1.9 eV a molecule (47% to 57% of the mean size). Their spread doesn't show this error, and how it's shared among the steps is unknown.", "A random 75 early fragments were searched again, about three times as hard and from another seed. In rev-vdW-DF2 that found a state over 0.1 eV lower (3% of a mean formation energy) in 6 of them, by at most 0.8 eV. The larger ones among them had had about 50 to 65 starts on PET-MAD, where later ones have 112."], "first_starts_that_became_something_else_on_PET-MAD": {"Ni(Me-amd)* + Me-amd*": 1}, "adsorption_energy_eV": {"reaction": "Ni(Me-amd)2(g) → Ni(Me-amd)2*", "rev-vdW-DF2": -5.42, "r²SCAN+rVV10": -5.64, "optB88-vdW": -5.56, "RPBE": -3.2, "range": "2.44 eV, 49% of their mean size (0.22 eV without RPBE)", "signs": "agree"}, "formation_energy_eV": {"reaction": "Ni(solid) + 8 CH4(g) + 4 NH3(g) → Ni(Me-amd)2* + 13 H2(g)", "rev-vdW-DF2": 5.02, "r²SCAN+rVV10": 6.06, "optB88-vdW": 4.65, "RPBE": 8.89, "range": "4.24 eV, 69% of their mean size (1.41 eV without RPBE)", "signs": "agree"}, "desorption": {"about": "Whole, by detailed balance with an ideal gas, assuming that every collision sticks with no barrier, on 15 sites a nm². It may react sooner. The adsorbate's atoms vibrate harmonically on a rigid slab, with imaginary modes and those under 50 cm⁻¹ raised to that, which understates the entropy of what is loosely bound.", "°C": [200, 300, 400], "rev-vdW-DF2_zero_point_change_on_adsorbing_eV": 0.05, "free_energy_of_adsorption_at_10_Pa_eV": {"rev-vdW-DF2": [-3.66, -3.3, -2.95], "r²SCAN+rVV10": [-3.88, -3.52, -3.16], "optB88-vdW": [-3.8, -3.44, -3.08], "RPBE": [-1.44, -1.08, -0.73]}, "log10_rate_constant_per_s": {"rev-vdW-DF2": [-35.3, -25.4, -18.4], "r²SCAN+rVV10": [-37.6, -27.3, -20.0], "optB88-vdW": [-36.7, -26.6, -19.4], "RPBE": [-11.7, -5.8, -1.8], "range": [25.9, 21.5, 18.2], "range_without_RPBE": [2.3, 1.9, 1.6]}}, "in_rev-vdW-DF2": {"bonded": "Ni to 4 Al; N to 2 Al; N to 1 Al (×2)", "bonds_to_the_slab_Å": {"Ni1–Al(s)": [2.31, 2.33, 2.46, 2.49], "N6–Al(s)": [2.06, 2.14], "N21–Al(s)": [2.01], "N27–Al(s)": [2.08]}, "own_bonds_Å": {"C2–N6": 1.49, "N6–C7": 1.43, "C7–C8": 1.51, "Ni1–N12": 1.94, "C7–N12": 1.3, "N12–C13": 1.47, "C17–N21": 1.46, "N21–C22": 1.35, "C22–C23": 1.51, "Ni1–N27": 2.18, "C22–N27": 1.35, "N27–C28": 1.47}, "bader_charge_e": -3.0, "bader_charges_e": {"Ni1": -1.15, "C2": 0.28, "N6": -1.43, "C7": 0.91, "C8": 0.0, "N12": -1.12, "C13": 0.31, "C17": 0.32, "N21": -1.31, "C22": 0.94, "C23": 0.01, "N27": -1.28, "C28": 0.32}, "work_function_eV": {"clean": 3.88, "with_it": 2.81}, "largest_move_of_a_slab_atom_Å": 0.37, "wavenumbers_cm-1": "45 73 74 92 103 108 127 132 133 142 147 171 176 187 200 207 228 230 239 251 255 261 267 303 325 344 346 381 420 506 525 546 557 593 622 783 790 946 947 977 998 1000 1022 1054 1065 1077 1085 1091 1101 1103 1123 1129 1132 1228 1341 1344 1353 1361 1371 1380 1401 1409 1410 1419 1424 1427 1428 1432 1432 1436 1440 1446 1456 1470 1538 2886 2889 2899 2899 2916 2939 2943 2949 2956 2962 2964 2970 2974 2975 3020 3024 3048 3056", "poses_and_their_eV_above_it_on_the_structures_mesh": [["Ni to 4 Al; N to 2 Al; N to 1 Al (×2)", 0.0], ["Ni to 4 Al and 1 Ni; N to 1 Al (×3)", 0.13]], "structure_Å": "Ni1 0.00 0.00 1.51; C2 3.24 -2.07 2.72; H3 4.13 -1.87 3.34; H4 3.44 -2.98 2.12; H5 2.38 -2.26 3.38; N6 2.95 -0.94 1.80; C7 2.65 0.19 2.61; C8 3.77 0.83 3.39; H9 3.66 0.67 4.47; H10 3.80 1.92 3.22; H11 4.74 0.41 3.08; N12 1.41 0.57 2.72; C13 1.13 1.74 3.56; H14 1.53 1.62 4.58; H15 0.04 1.89 3.62; H16 1.57 2.65 3.11; C17 -2.68 1.91 2.93; H18 -3.78 1.94 2.97; H19 -2.35 2.83 2.41; H20 -2.28 1.94 3.96; N21 -2.20 0.76 2.17; C22 -2.04 -0.42 2.83; C23 -2.55 -0.56 4.24; H24 -2.79 -1.60 4.46; H25 -3.46 0.04 4.38; H26 -1.81 -0.22 4.98; N27 -1.45 -1.46 2.21; C28 -1.07 -2.61 3.04; H29 -0.60 -2.30 3.98; H30 -0.35 -3.21 2.47; H31 -1.94 -3.27 3.25; Al(s) -1.24 -1.64 0.15; Al(s) 0.81 1.41 -0.13; Al(s) -1.89 0.95 0.19; Al(s) 1.53 -1.21 0.22; Al(s) 4.20 -0.71 0.17"}, "doubts": ["Some of these results are doubtful; see the notes after them."], "notes_on_the_results": {"doubts": ["In DFT 2 of its 4 starts didn't stay whole, and the lowest of those became Ni(Me-amd)* + Me-amd*, so this minimum may be a high and short-lived one, whose energy is no guide to how strongly the face binds it."]}, "run_times": ["a search for a fragment's poses with the learned potential PET-MAD (175 atoms): 3,029 s on 16 vCPUs (AMD EPYC).", "relaxations with a learned potential, and not DFT (175 atoms): 66 s on one shared H100.", "rev-vdW-DF2 relaxation of a slab, 5 runs (144 to 175 atoms): 128 to 807 s each on 16 vCPUs (AMD EPYC, Intel Xeon).", "rev-vdW-DF2 single point on a slab, with a search for lower electronic states, 2 runs (144 atoms): 99 to 707 s each on 16 vCPUs (AMD EPYC, Intel Xeon).", "r²SCAN+rVV10 single point on a slab, with a search for lower electronic states, 2 runs (144 to 175 atoms): 354 to 380 s each on 16 vCPUs (AMD EPYC, Intel Xeon).", "optB88-vdW single point on a slab, with a search for lower electronic states, 2 runs (144 to 175 atoms): 102 to 125 s each on 16 vCPUs (AMD EPYC).", "RPBE single point on a slab, with a search for lower electronic states, 2 runs (144 to 175 atoms): 76 to 134 s each on 16 vCPUs (AMD EPYC).", "a run of the DFT code that needed more memory (175 atoms): 274 s on 16 vCPUs (AMD EPYC).", "rev-vdW-DF2 single point on a slab, with a search for lower electronic states (175 atoms): 414 s on 32 vCPUs (AMD EPYC).", "rev-vdW-DF2 force constants of an adsorbate by finite differences in the DFT code, 6 runs (175 atoms): 1,381 to 3,780 s each on 16 vCPUs (AMD EPYC, Intel Xeon)."]}